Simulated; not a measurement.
{"formula": "Ra2YV3O8", "space_group": "Cmmm", "property": "relaxed structure and formation energy", "method": {"name": "r²SCAN+U (U = 1 eV on V)", "program": "dft", "known_error": "On oxides and halides with a U in our tests, it missed measured formation enthalpies by 0.03 eV per atom and volumes by 1% on average."}, "notes": ["DFT took every step of the relaxation. No distortion of lower symmetry was looked for, except any that an order of spins or orbitals brings, so the crystal may be unstable against one.", "The values with spin–orbit coupling rest on a further run, with no atom moved and the spins started along c. All the others leave it out.", "The hull is built from a list of measured and predicted phases of these elements, in the same method. Most of those were relaxed by a learned potential and then loosely by DFT, which in a few left the potential's cell as it was.", "The energies of the metals with a U, and of O₂, F₂ and Cl₂, each have a shift that is fitted to measured formation enthalpies.", "A label such as V1 counts that element's sites, in the structure's order.", "The formation energy is relative to bcc Ra, hcp Y (ferromagnetic in r²SCAN, unlike the real metal; the moments lower that metal by about 40 meV per Y atom), V's fitted energy and O₂'s fitted energy.", "Our list of phases has no other structure of this formula, so none was compared.", "Nearly all the compounds of Ra from which the hull is built are copies of like elements' compounds, so a missing competing phase is likelier than usual.", "Radium has no stable isotope, so this crystal is radioactive.", "Its gap is called direct or indirect in the zone of the magnetic cell, which is twice as large as the crystal's primitive cell and folds its bands.", "In our tests on oxides, the gap in r²SCAN with a U missed measured ones by 0.5 eV on average, and was about as often too wide as too narrow.", "r²SCAN+U can choose the wrong magnetic order, or give one to a crystal that really has none.", "With a U, an order of the d orbitals can distort a crystal far more than it really does."], "caution": "Some of these results are doubtful; see the notes after them.", "structure": {"cell": {"a": 5.607, "b": 5.652, "c": 11.881}, "sites": [["Ra", "4k", 0, 0, 0.3314], ["Y", "2a", 0, 0, 0], ["V", "2c", 0.5, 0, 0.5], ["V", "4l", 0, 0.5, 0.1574], ["O", "4f", 0.25, 0.25, 0.5], ["O", "4l", 0, 0.5, 0.3127], ["O", "8m", 0.25, 0.25, 0.1166]], "relaxed_in": "r²SCAN+U (U = 1 eV on V)", "before_relaxation": {"source": "a guess, made by putting other elements into another crystal's structure, with its cell estimated from like compounds, by learned potentials and a fit to DFT's volumes", "space_group": "P4/mmm", "cell": {"a": 3.976, "c": 11.624}, "sites": [["Ra", "2g", 0, 0, 0.3318], ["Y", "1a", 0, 0, 0], ["V", "1d", 0.5, 0.5, 0.5], ["V", "2h", 0.5, 0.5, 0.159], ["O", "2e", 0, 0.5, 0.5], ["O", "2h", 0.5, 0.5, 0.3204], ["O", "4i", 0, 0.5, 0.122]]}}, "values": {"formation_energy_eV_per_atom": -2.855, "energy_above_hull_meV_per_atom": 77, "band_gap_eV": 0.16, "gap_is_direct": true, "least_direct_gap_eV": 0.16, "density_g_per_cm3": 7.25, "volume_Å3_per_atom": 13.45, "magnetic_order": "antiferromagnetic", "kind_of_order_is_decided_in_this_method": true, "net_moment_μB_per_formula_unit": 0.0, "formation_energy_with_spin_orbit_eV_per_atom": -2.855, "band_gap_with_spin_orbit_eV": 0.17, "dimensions_of_bonding": 3, "is_polar": false, "nearest_neighbours_Å": {"V–O": 1.85, "Y–O": 2.43, "Ra–O": 2.81}, "neighbours": {"Ra": "12 O (8 at 2.81 to 2.83 and 4 at 3.24 Å) [RaO₁₂ cuboctahedron]", "Y": "8 O at 2.43 Å [YO₈ cube]", "V1": "6 O (4 at 1.99 and 2 at 2.23 Å) [VO₆ octahedron, uneven bonds]", "V2": "5 O (1 at 1.85 and 4 at 2.05 Å) [VO₅ square pyramid]", "O1": "2 V at 1.99 Å (180° apart) and 4 Ra at 2.82 Å", "O2": "2 V at 1.85 and 2.23 Å (180° apart) and 4 Ra (2 at 2.81 and 2 at 2.83 Å)", "O3": "2 V at 2.05 Å (153° apart), 2 Y at 2.43 Å and 2 Ra at 3.24 Å"}, "shortest_distances_of_other_pairs_Å": {"Y–V": 3.37, "Ra–V": 3.45, "V–V": 3.74, "Ra–Y": 3.94, "Ra–Ra": 3.98, "Y–Y": 3.98}, "lowest_mixture_of_other_formulas": [{"formula": "Ra3V2O8", "space_group": "R-3m", "share_of_atoms": 0.619, "formation_energy_eV_per_atom": -3.009, "structure_is_by_analogy": true}, {"formula": "YVO3", "space_group": "Pnma", "share_of_atoms": 0.278, "formation_energy_eV_per_atom": -3.285}, {"formula": "V", "share_of_atoms": 0.064}, {"formula": "Y2O3", "space_group": "Ia-3", "share_of_atoms": 0.04, "formation_energy_eV_per_atom": -3.96, "structure_is_from": "the Materials Project"}], "energy_above_that_mixture_meV_per_atom": 77}, "notes_on_the_results": {"notes": ["The crystal's structure is within 0.1 Å of space group P4/mmm.", "The crystal's relaxation began in space group P4/mmm with 14 atoms in the primitive cell, and didn't keep that symmetry.", "Through its 12 O, Ra shares faces with 5 Ra, 1 Y and 8 V, and corners with 8 Ra and 4 Y. Through its 8 O, Y shares faces with 2 Ra, edges with 4 Y and 8 V, and corners with 8 Ra. Through its 6 O, V1 shares faces with 8 Ra, and corners with 6 V (V–O–V 180°). Through its 5 O, V2 shares faces with 4 Ra, edges with 4 Y, and corners with 5 V (V–O–V 153 to 180°).", "The lowest calculated mixture of competing phases rests on the fitted energy of V, with which that metal's compounds are usually off by 0.1 eV for each of its atoms, and seldom by over 0.3. Alloys and other metal-rich compounds of V are left out in r²SCAN+U, and one of them might lower the mixture.", "Occupations of the d shells' natural orbitals, out of 1 for each spin, with U = 1 eV on V: V1, majority 0.98, 0.97, 0.29, 0.18 × 2 and minority 0.24, 0.16, 0.13, 0.11, 0.10; V2, majority 0.98 × 2, 0.23, 0.22, 0.19 and minority 0.21, 0.20, 0.15, 0.12, 0.08.", "The electrons with a U may settle in several states, and this is the lowest that a search found in this cell. The orbitals with a U have less symmetry than the starting structure, and the atoms were free to follow.", "Spin–orbit coupling changes the gap by at most a third, and on average narrows the direct gaps by under a third of the least one, so the bands are taken not to be inverted by it. Its band edges weren't searched for again with spin–orbit coupling, so its gap with that may be too wide."]}, "run_times": {"relaxation_and_ground_state": ["r²SCAN+U single point, 20 runs: from 13 s (14 atoms, 100 k-points, light settings) to 4.0 min (14 atoms, 50 k-points, spin-polarised) on 4 vCPUs, summing to 23 min.", "r²SCAN+U single point, 10 runs (28 atoms, spin-polarised, light settings): from 28 s (64 k-points) to 1.8 min (50 k-points) on 16 vCPUs (Intel Xeon), summing to 7.3 min.", "r²SCAN+U search for the lowest filling of the orbitals, 3 runs (spin-polarised, light settings): from 34 s (28 atoms, 9 k-points) to 8.7 min (14 atoms, 16 k-points) on 4 vCPUs (Intel Xeon), summing to 12 min.", "r²SCAN+U relaxation, 6 runs (spin-polarised): from 73 s (14 atoms, 196 k-points, 4 steps) to 4.0 min (28 atoms, 48 k-points, 7 steps) on 16 vCPUs (Intel Xeon), summing to 13 min.", "r²SCAN+U single point with band energies, 3 runs (28 atoms, spin-polarised): from 22 s (48 k-points, bands at 9 k-points) to 1.7 min (100 k-points, bands at 74 k-points) on 16 vCPUs, summing to 3.1 min.", "r²SCAN+U+SOC single point with band energies (28 atoms, 48 k-points, bands at 9 k-points): 9.1 min on 16 vCPUs (Intel Xeon).", "Together these used 11 vCPU-hours."]}}